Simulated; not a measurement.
{"film": "amorphous SiO₂ of ordinary density, built by bond switching", "guest": "Mn", "charge": "+1", "method": "Plane-wave PAW DFT in our DFT code, at Γ, in fixed periodic cells with one added atom of the guest. Many starts were proposed by a learned potential, and r²SCAN found every structure here, with a cutoff of 330 eV, coarse grids and a held total spin. Energies are single points at those structures, with a free spin and the program's search for lower electronic states, in r²SCAN, r²SCAN+rVV10 and PBEsol at 570 eV, and in HSE06 and DD-PBE0 at 510 eV. (The cutoffs are smooth, and the program's warnings quote their upper ends, 10% higher.) Another method may prefer another site, spin or path than r²SCAN's. DD-PBE0 is PBE0 with 1/ε∞ of exact exchange, here 0.47. A full shell with a wide gap was tested for a magnetic state only in r²SCAN. There is no spin–orbit coupling, and no thermal or zero-point term. A cell's highest filled and lowest empty Kohn–Sham levels are given where they lie at the guest, shifted for its images, which can put them outside the gap.", "cells": "The film is modelled by 5 periodic cells, with no surface, which were chosen from 12 for a low energy and a wide gap. Each was built from chosen groups, with no dangling bond, by Wooten, Winer and Weaire's bond switching on our own rough springs, at a chosen 2.2 g/cm³, so its chemistry is assumed, and a deposited film has more defects. The learned potential PET-MAD-S 1.6 then relaxed each, with or without a brief anneal, and kept whichever of 50 or more local disturbances lowered it, and r²SCAN+rVV10 relaxed it to zero stress. This record uses 2 of them.", "check_against_measurements": "This film and charge haven't been checked. In the method's main check, which it missed, singly charged ions' barriers in SiO₂ and As₂Se₃ were about a quarter too low. Six looser comparisons were from 56% too low to 31% too high, and four disputed or doubtful measurements were missed by factors of 2 to 9.", "known_errors": "Cells' barriers scatter by a median 21% of their mean. A missed chain leaves a barrier too high, and a missed site too low. Searched twice as hard from another seed, 11 barriers under 2.8 eV moved by a mean of 7% (37% at worst). Higher ones are usually too high: 11 moved by a mean of 12% (39% at worst), mostly downwards. The RPA, at r²SCAN's structures, differed from 113 full shells' barriers by a mean of 4%, and VASP's r²SCAN from 14 barriers by 1%. In cells four times as large, 9 barriers at charge +1 moved by a mean of 1.4%, and 3 other saddles weren't found again. Real films have rarer and deeper traps, and other defects, than a few small cells do.", "film_alone": {"atoms_in_a_cell": {"Si": 36, "O": 72}, "density_g_per_cm3": 2.27, "r²SCAN_permittivity_at_Γ_as_a_median_of_three_cells": {"static": 3.81, "optical": 2.13}, "gap_at_Γ_eV": {"r²SCAN": 6.45, "r²SCAN+rVV10": 6.32, "PBEsol": 5.72, "HSE06": 7.55, "DD-PBE0": 10.63}}, "definitions": "A cell's barrier is the highest top on the lowest chain of hops found that takes the guest from its lowest site to a site at least 10 Å away, and counts from the lowest site. The search, in r²SCAN, pulled the guest from the low sites in many directions, ran elastic bands between some of them, converged the saddles that mattered, and relaxed to both sides of each. The other methods were run only at the first site and r²SCAN's one or two highest tops, so they can miss their own highest. It's that atom's own barrier, with no field and no other defect. The charge is the whole cell's, and the barrier has no correction for its images. The film's strain energy is that of its atoms as they stand, with the guest taken away, over the untouched film. Its lasting change compares the last site with the first, each emptied and relaxed. Two of the film's atoms count as bonded up to 0.33 Å over their covalent radii's sum, unless both are Si, Ge, B or P and they share two or more N, O or C neighbours. A bond is listed as broken or made only if their distance also changes by over 0.5 Å, and a metal's contacts with metals, Si or Ge aren't listed.", "this_charge's_mean_energy_over_the_stablest_at_mid-gap_eV": {"r²SCAN": 0.0, "HSE06": 0.24}, "mean_barrier_eV": {"r²SCAN": 0.52, "r²SCAN+rVV10": 0.52, "PBEsol": 0.37, "HSE06": 0.53, "DD-PBE0": 0.58}, "methods_spread_percent_of_r²SCAN's": 40, "methods_agree_on_the_cells'_order": true, "rates": {"about": "log₁₀ of the rate a second of such a move, from each method's mean barrier, with an assumed prefactor of 10¹³ a second, no field, and the film and the charge unchanged. An error of 0.2 eV is 1.5 powers of ten at 400 °C.", "100 °C": {"r²SCAN": 6.0, "r²SCAN+rVV10": 6.0, "PBEsol": 8.0, "HSE06": 5.8, "DD-PBE0": 5.2, "r²SCAN's_slowest_and_fastest_cells": [4.5, 7.5]}, "400 °C": {"r²SCAN": 9.1, "r²SCAN+rVV10": 9.1, "PBEsol": 10.2, "HSE06": 9.0, "DD-PBE0": 8.7, "r²SCAN's_slowest_and_fastest_cells": [8.3, 10.0]}}, "by_cell": {"cell 1": {"search": "229 pulls and 10 bands met 42 sites and 20 converged saddles, in 5,912 force calls, of which the last 3,713 gained little or nothing.", "barrier_eV": {"r²SCAN": 0.41, "r²SCAN+rVV10": 0.39, "PBEsol": 0.32, "HSE06": 0.42, "DD-PBE0": 0.5}, "r²SCAN": {"lowest_site": {"film's_bonds_changed": "none", "neighbours_Å": "O 2.29, O 2.29, O 2.58", "guest's_Bader_charge_e": 0.92, "cell's_moment_μB": 6.0, "guest's_Hirshfeld_moment_μB": 5.62, "highest_filled_level": {"over_the_film's_valence_edge_eV": 1.95, "share_on_the_guest": 0.73}, "lowest_empty_level": {"over_the_film's_valence_edge_eV": 3.93, "share_on_the_guest": 0.93}, "film's_strain_energy_eV": 0.51, "atoms_within_3.6_Å_of_the_guest_xyz": "O -1.10 2.00 0.15; O -0.86 -0.67 -2.01; O 0.18 1.68 -1.95; Si -0.65 0.68 -2.96; Si -0.55 2.91 -1.13; Si -1.27 -2.22 -2.50; O -1.36 -0.49 3.29"}, "highest_top": {"distance_from_the_lowest_site_Å": 2.1, "film's_bonds_changed_since_then": "none", "neighbours_Å": "O 2.26, O 2.28", "guest's_Bader_charge_e": 0.97, "cell's_moment_μB": 6.0, "guest's_Hirshfeld_moment_μB": 5.47, "highest_filled_level": {"over_the_film's_valence_edge_eV": 2.61, "share_on_the_guest": 0.6}, "lowest_empty_level": {"over_the_film's_valence_edge_eV": 3.98, "share_on_the_guest": 0.91}, "film's_strain_energy_eV": 0.42, "atoms_within_3.6_Å_of_the_guest_xyz": "O 0.88 2.05 0.34; O 1.16 -0.63 -1.86; O -1.52 -0.63 2.14; O -0.49 1.72 2.51; Si 1.47 0.75 -2.74; O -0.60 -2.67 -1.75; O -0.02 1.34 -3.00; Si 0.19 2.86 1.61; Si 0.81 -2.19 -2.33; Si -0.71 0.28 3.23; O -1.89 -2.69 0.45; O 2.28 1.79 -1.78; Si 1.57 2.94 -0.89; Si -2.08 -2.16 1.97"}, "hops": [{"top_eV": 0.41, "neighbours_at_the_top_Å": "O 2.26, O 2.28", "next_site_eV": 0.22, "neighbours_there_Å": "O 2.34, O 2.40", "guest_moves_Å": 5.1, "film's_largest_move_Å": 0.2, "lesser_sites_passed": 1}, {"top_eV": 0.3, "neighbours_at_the_top_Å": "O 2.38, O 2.43", "next_site_eV": 0.22, "neighbours_there_Å": "O 2.33, O 2.38", "guest_moves_Å": 2.3, "film's_largest_move_Å": 0.1}, {"top_eV": 0.34, "neighbours_at_the_top_Å": "O 2.28", "next_site_eV": 0.28, "neighbours_there_Å": "O 2.35, O 2.48", "guest_moves_Å": 3.1, "film's_largest_move_Å": 0.2, "lesser_sites_passed": 1}, {"top_eV": 0.39, "neighbours_at_the_top_Å": "O 2.50, O 2.51", "next_site_eV": 0.19, "neighbours_there_Å": "O 2.33, O 2.38, O 2.56, O 2.58", "guest_moves_Å": 3.2, "film's_largest_move_Å": 0.2}], "film's_bonds_changed_at_the_end": "none", "lasting_change_in_the_film_eV": 0.0}}, "cell 2": {"search": "206 pulls and 6 bands met 35 sites and 7 converged saddles, in 4,500 force calls, of which the last 3,773 gained little or nothing.", "barrier_eV": {"r²SCAN": 0.63, "r²SCAN+rVV10": 0.64, "PBEsol": 0.41, "HSE06": 0.65, "DD-PBE0": 0.66}, "r²SCAN": {"lowest_site": {"film's_bonds_changed": "none", "neighbours_Å": "O 2.30, O 2.48, O 2.54", "guest's_Bader_charge_e": 0.96, "cell's_moment_μB": 6.0, "guest's_Hirshfeld_moment_μB": 5.51, "highest_filled_level": {"over_the_film's_valence_edge_eV": 2.62, "share_on_the_guest": 0.64}, "lowest_empty_level": {"over_the_film's_valence_edge_eV": 4.19, "share_on_the_guest": 0.92}, "film's_strain_energy_eV": 0.44, "atoms_within_3.6_Å_of_the_guest_xyz": "O 0.76 1.05 -1.90; O -0.90 2.16 0.84; O -2.28 0.06 -1.12; O 0.65 -1.34 -2.33; O 2.00 -2.06 -0.20; Si 0.43 0.02 -3.16; Si -3.33 -0.18 0.13; O -2.84 -1.54 0.87; Si -2.07 1.85 1.96; O 1.09 3.22 -0.49; Si 1.96 -2.16 -1.83; O -1.42 0.85 3.04; Si 1.32 2.60 -1.95; Si 0.05 3.48 0.73; O -3.21 1.08 1.13"}, "highest_top": {"distance_from_the_lowest_site_Å": 6.7, "film's_bonds_changed_since_then": "none", "neighbours_Å": "O 2.22, O 2.30, O 2.40, O 2.42", "guest's_Bader_charge_e": 0.92, "cell's_moment_μB": 4.0, "guest's_Hirshfeld_moment_μB": 3.98, "highest_filled_level": {"over_the_film's_valence_edge_eV": 3.55, "share_on_the_guest": 0.78}, "lowest_empty_level": {"over_the_film's_valence_edge_eV": 4.37, "share_on_the_guest": 0.46}, "film's_strain_energy_eV": 0.56, "atoms_within_3.6_Å_of_the_guest_xyz": "O -1.29 -1.69 -0.65; O -0.74 0.90 -1.98; O 0.54 -2.10 1.02; O 0.38 2.38 -0.25; Si -0.47 -2.92 0.07; Si -0.58 2.50 -1.58; O 0.56 1.86 2.51; Si 0.22 2.88 1.34; Si 1.32 -1.73 2.40; O 0.55 -0.58 3.22; Si -0.83 0.13 -3.44; O 2.76 -1.22 1.86; Si -2.27 -1.90 -1.97"}, "hops": [{"top_eV": 0.27, "neighbours_at_the_top_Å": "O 2.47, O 2.55, O 2.58", "next_site_eV": 0.07, "neighbours_there_Å": "O 2.27, O 2.43, O 2.48", "guest_moves_Å": 5.1, "film's_largest_move_Å": 0.2, "lesser_sites_passed": 3}, {"top_eV": 0.16, "neighbours_at_the_top_Å": "O 2.35, O 2.46", "next_site_eV": 0.06, "neighbours_there_Å": "O 2.27, O 2.41", "guest_moves_Å": 2.3, "film's_largest_move_Å": 0.3}, {"top_eV": 0.63, "neighbours_at_the_top_Å": "O 2.22, O 2.30, O 2.40, O 2.42", "next_site_eV": 0.08, "neighbours_there_Å": "O 2.22, O 2.38, O 2.56", "guest_moves_Å": 5.0, "film's_largest_move_Å": 0.2, "lesser_sites_passed": 1}, {"top_eV": 0.46, "neighbours_at_the_top_Å": "O 2.28, O 2.33, O 2.53", "next_site_eV": 0.05, "neighbours_there_Å": "O 2.19, O 2.27, O 2.39, O 2.63", "guest_moves_Å": 4.6, "film's_largest_move_Å": 0.2}], "film's_bonds_changed_at_the_end": "none", "lasting_change_in_the_film_eV": 0.0}}}, "doubts": ["Some of these results are doubtful; see the notes after them."], "notes_on_the_results": {"doubts": ["At the highest top in cell 2, the state in r²SCAN, r²SCAN+rVV10 and PBEsol has a moment of about 4 μB, but the structure was found with 6.", "At the highest top in cell 2, the program questions the state or energy in r²SCAN, r²SCAN+rVV10 and PBEsol (changed_orbitals)."]}, "run_times": ["further relaxations at one charge, in r²SCAN at the searches' cutoff, in our DFT code, 2 runs (109 atoms): 98 to 129 s each on one H100.", "a stretch of the search for hops, in r²SCAN at the searches' cutoff, in our DFT code, 2 runs (109 atoms): 831 to 1,110 s each on one H100.", "single points in r²SCAN, with the search for lower states, in our DFT code, 6 runs (108 to 109 atoms): 129 to 685 s each on 8 vCPUs (AMD EPYC 9755).", "single points in r²SCAN, then r²SCAN+rVV10, then PBEsol, with the search for lower states, in our DFT code, 6 runs (109 atoms): 163 to 256 s each on 8 vCPUs (AMD EPYC 9755).", "single points in HSE06, then DD-PBE0, with the search for lower states, in our DFT code, 6 runs (109 atoms): 31 to 42 s each on one H100.", "relaxations of the film with the guest taken out, in r²SCAN at the searches' cutoff, in our DFT code, 2 runs (108 atoms): 111 to 138 s each on 4 vCPUs (AMD EPYC 9755).", "bands that could complete a lower chain, in r²SCAN at the searches' cutoff, in our DFT code (109 atoms): 25 s on one H100."]}